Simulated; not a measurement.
{"formula": "RbNaZn2P2", "space_group": "P-3m1", "property": "point defect", "of": {"defect": "Na on Rb's site"}, "method": {"name": "r²SCAN supercell at one k-point, searched from several starting structures in PBEsol, corrected for its size, and set against HSE06's band edges", "program": "VASP 6.6.1, with our DFT code for the band edges and the permittivity, and pydefect 0.10.1 for the correction"}, "notes": ["Charges from +2 to −2 were calculated, in a supercell of 54 atoms whose images lie 11.9 Å apart. There, at one mean-value k-point, away from Γ, VASP relaxed 19 defect structures with PBEsol, and then, with r²SCAN, the best at each charge that the defect held. A relaxation stops, often at its first step in the second functional, once it is predicted to gain under 4 meV more in the first or 8 meV in the second, and that gain is counted. One that runs out of steps may have up to 50 meV left. The size correction (after Kumagai and Oba) uses a static permittivity of 8.8 to 13.1 by axis.", "An electron that might trap itself beside it wasn't sought. Only the nearest neighbours are listed, so longer bonds may be left out.", "The remaining notes are on the crystal's structure and ground state.", "The gap in r²SCAN is typically 20 to 30% too narrow, by our tests."], "caution": "Some of these results are doubtful; see the notes after them.", "structure": {"cell": {"a": 4.046, "c": 9.678}, "sites": [["Rb", "1a", 0, 0, 0], ["Na", "1b", 0, 0, 0.5], ["Zn", "2d", "1/3", "2/3", 0.2854], ["P", "2d", "1/3", "2/3", 0.7206]], "relaxed_in": "r²SCAN", "starting_structure": "a calculated one from the Open Quantum Materials Database"}, "values": {"host_band_gap_eV": 1.61, "stable_charges": [0], "transition_levels": [], "formation_energy_with_fermi_level_at_valence_band_top_eV": {"0": 0.27}, "formation_energy_with_fermi_level_in_mid_gap_eV": 0.27, "growth_for_these_energies": {"favours_the_defect": "most", "chemical_potentials_from_elements_at_0_K_eV": {"Na": -0.44, "Rb": -0.45}, "in_equilibrium_with": ["solid NaZnP (structure by analogy)"]}}, "ground_state": {"method": "r²SCAN", "program": "our DFT code", "energy_above_hull_meV_per_atom": 0, "magnetic_order": "none"}, "notes_on_the_results": {"notes": ["Aligned by the mean electrostatic potential, HSE06's valence-band top lies 0.30 eV below r²SCAN's, and its conduction-band bottom level with r²SCAN's, whose gap is 1.31 eV with the supercell's settings. Unless it is said below, a deep level stays put while those edges move, so its depth changes by that edge's shift.", "The defect is neutral at every Fermi level, with no level in the gap.", "At a charge of 0, it has 3 P at 3.08 Å, 3 Zn at 3.16 Å and 6 Rb at 4.07 to 4.10 Å, where Rb had 6 P at 3.57 Å, 6 Zn at 3.62 Å and 6 Rb at 4.05 Å (of which 3 Zn are now 4.08 to 4.11 Å away and 3 P are now 4.06 to 4.12 Å away), and lies 0.7 Å off the site.", "With the Fermi level at the valence-band top, the formation energy is 2.08 eV at a charge of +2. By these runs that charge is never stable, and in a larger cell the defect may not keep it."], "on_the_method": {"known_error": "This sort of defect wasn't checked systematically, but donors' levels deeper than 0.1 eV were 0.4 eV from measured ones on average, and anion vacancies' 0.6 eV; formation energies were 0.5 eV off for Schottky and Frenkel pairs, nearly all in halides, and a like calculation of neutral oxygen vacancies was 0.8 eV off."}}, "run_times": {"this_property": ["Our DFT code, r²SCAN single point (6 atoms, 72 k-points): 6 s on 4 vCPUs (Intel Xeon).", "Our DFT code, HSE06 single point with band energies (6 atoms, 144 k-points, bands at 4 k-points): 75 s on 16 vCPUs (Intel Xeon).", "Our DFT code, r²SCAN single point with band energies (6 atoms, 144 k-points, bands at 4 k-points): 6 s on 4 vCPUs (Intel Xeon).", "Our DFT code, r²SCAN DFPT Γ-point phonons, permittivity and Born charges with their ground state (6 atoms, 243 k-points, 576-point k-mesh for the density and further k-points of its own for the field's response): 56 s on 16 vCPUs (Intel Xeon).", "pydefect, finite-size charge corrections, 21 runs: 1 to 4 s each on 4 vCPUs, summing to 52 s.", "Its runs, timed or not, include those on the perfect crystal, and any on an element, but not those behind its hull of competing phases."]}}